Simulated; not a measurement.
{"formula": "IrBr2Cl", "space_group": "C2/m", "property": "orbital make-up of the electronic states", "method": {"name": "r²SCAN+rVV10, with Löwdin's projections of the states", "program": "our DFT code", "known_error": "In our tests on 61 crystals, our DFT code and VASP agreed within 0.05 eV on a centre and 1 point on a share nine times in ten, but another choice of orbitals often changes a share by 10 to 60% of itself, and typically moves a centre by 0.1 eV, or by 0.3 for an early metal's d and 0.7 for a metal's p."}, "notes": ["Our DFT code projects the states on free atoms' orbitals, made orthogonal by Löwdin's method, and our own script averages over energy, so counts and shares are approximate.", "A shell's centre is the mean energy of the middle 80% of its filled states, over all its element's atoms, and its marks are the means around their 10% and 90% points. Its count includes its share of the bonds, so a formally empty shell has one too.", "Energies are from the valence-band top, and states are counted down to −12 eV, or −17 for Br 4p and Cl 3p. A shell may have gaps between its marks, so its centre is a mean and needn't be a level. Weight in a distant band can pull a mark far out, and the centre too.", "The shares of the highest filled and the lowest empty state are means over any states that are degenerate with them. Those within 0.3 eV can differ, since a flatter band nearby can outweigh that state.", "The rest of the states lies in shells that aren't named, such as most elements' outer s, or in no orbital, as between the atoms. Most metals' empty p shells aren't projected on, so their neighbours' counts and shares take in part of that weight.", "These states are calculated without spin–orbit coupling, which would split Br 4p and Ir 5d.", "The remaining notes are on the crystal's structure and ground state.", "In our tests on compounds of Rh, Ir, Pd, Pt or Au with oxygen or a halogen, the gap in r²SCAN+rVV10 was typically 30 to 50% narrower than HSE06's, which may itself be too wide."], "values": {"filled_shells": {"Ir 5d": {"electrons_per_atom": 7.6, "centre_eV": -2.41, "lower_mark_eV": -5.4, "upper_mark_eV": -0.3}, "Br 4p": {"electrons_per_atom": 5.2, "centre_eV": -3.35, "lower_mark_eV": -5.6, "upper_mark_eV": -0.8}, "Cl 3p": {"electrons_per_atom": 5.3, "centre_eV": -3.97, "lower_mark_eV": -6.0, "upper_mark_eV": -1.3}}, "shares_within_0.3_eV_of_the_valence_band_top_percent": {"Ir 5d": 55, "Br 4p": 36, "Cl 3p": 8, "the rest": 1}, "shares_within_0.3_eV_of_the_conduction_band_bottom_percent": {"Ir 5d": 52, "Br 4p": 29, "Cl 3p": 11, "the rest": 7}, "shares_of_the_highest_filled_state_percent": {"Ir 5d": 49, "Br 4p": 45, "Cl 3p": 6, "the rest": 1}, "shares_of_the_lowest_empty_state_percent": {"Ir 5d": 58, "Br 4p": 18, "Cl 3p": 15, "the rest": 9}}, "structure": {"cell": {"a": 6.313, "b": 10.705, "c": 6.25, "beta": 108.6}, "sites": [["Ir", "4g", 0, 0.1641, 0], ["Br", "8j", 0.2462, 0.3269, 0.2336], ["Cl", "4i", 0.2123, 0, 0.2215]], "relaxed_in": "r²SCAN+rVV10", "starting_structure": "a calculated one from the Open Quantum Materials Database"}, "ground_state": {"method": "r²SCAN+rVV10", "program": "our DFT code", "energy_above_hull_meV_per_atom": 6, "magnetic_order": "none"}, "run_times": {"this_property": ["Our DFT code, r²SCAN+rVV10 single point with density of states (8 atoms, 5×5×5 k-mesh, 1,210-point k-mesh for the density of states): 37 s on 16 vCPUs (Intel Xeon)."]}}